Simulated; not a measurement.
{"property": "how strain changes a hop's barrier", "host": "β-Si3N4", "formula": "Si3N4", "defect": "an interstitial Au", "symbol": "Au_i", "method": "Plane-wave PAW DFT, in a supercell of 168 sites with one k-point away from Γ, Gaussian smearing of 0.01 eV and no symmetry, at 0 K and without vibrations, dispersion or spin–orbit coupling. The starts are the lowest form and the highest saddle of the lowest path for long-range travel that a search with elastic bands had found in r²SCAN, without strain and with an older build. r²SCAN relaxed the atoms to 0.005 eV/Å without strain, and to 0.01 at each strain of the series. The saddle, to twice those forces, came from a minimum-mode search that tested its curvature and order once but not its ends, and was mostly followed by relaxations across that mode and our own Newton steps along it. HSE06 and PBEsol each moved the atoms again, without strain. Each method has its own lattice and elastic constants, and its cutoff's middle is 570 eV in r²SCAN, 510 eV in HSE06 and 510 eV in PBEsol. Each relaxed cell was searched for lower electronic states. A strained one starts from the unstrained structure and magnetic order, so another form may come lower under strain. Dipoles come from the stress less the perfect supercell's, averaged over the defect's own symmetry. Charged formation energies have Kumagai and Oba's correction, with r²SCAN's static permittivity and its slope in the strain. Their dipoles take the band edge's own slope, in place of the program's estimated offset. A barrier is a plain difference of energies.", "known_error": "This kind missed its check against measurements. The main methods missed five measured migration volumes, all small, by 93% of their mean size on average. Only one was in a host with a gap, germanium, where r²SCAN has the right sign but over twice the size. No saddle's anisotropy was checked. A migration volume can depend on the supercell's size, mostly in oxides and Ge. In r²SCAN a larger supercell changed 13 of 77 migration volumes by over 10% and 0.5 Å³, with a median of 19% among those. Ten of them were among the 32 in oxides, and two among the five in Ge.", "definitions": "Strain and stress are positive in tension. The conventional cell's a lies along x and its b in the plane of x and y, and tensors are listed as xx, yy, zz, yz, xz and xy. The elastic dipole is minus the formation energy's slope in the strain, with the atoms' chemical potentials fixed. The relaxation volume is that energy's slope in the pressure, where 1 Å³ is 6.24 meV/GPa. It's the crystal's change of volume at a fixed number of sites. An atom's listed neighbours are only its nearest, and may leave out bonds that are over about a tenth longer. A charged defect's values depend on where its electrons go, and have the Fermi level tied to the valence band's top unless they name the conduction band. Where a strain splits either edge, dipoles and slopes take its mean. The barrier is the saddle's energy over the lowest form's, which needn't lie beside it, and leaves out the defect's formation. The migration dipole is the saddle's less the mean over the lowest form's orientations, and a positive migration volume means that pressure raises the barrier. Under biaxial strain the crystal is a film on the named plane with a free face, and under uniaxial stress a bar along the named direction with free sides, both by linear elasticity.", "notes": ["This charge needn't be the stable one at a given Fermi level.", "Without strain, one such path runs only along one line, or any equivalent one, and the search found none as low that spreads further."], "host_crystal": {"space_group": "P6_3/m", "a_b_c_Å": {"r²SCAN": [7.605, 7.605, 2.906], "HSE06": [7.598, 7.598, 2.903], "PBEsol": [7.624, 7.624, 2.91]}, "volume_per_atom_Å3": {"r²SCAN": 10.4, "HSE06": 10.36, "PBEsol": 10.46}, "bulk_modulus_GPa": {"r²SCAN": 254, "HSE06": 257, "PBEsol": 241}, "elastic_constants_in_r²SCAN_GPa": {"C11": 436, "C12": 197, "C13": 113, "C33": 569, "C44": 109, "C66": 120}, "band_gap_eV": {"r²SCAN": 4.99, "HSE06": 5.78, "PBEsol": 4.18}, "gap_under_pressure_meV_per_GPa": {"r²SCAN": 14.4, "HSE06": 13.8, "PBEsol": 13.3}}, "lowest_form": {"charge": -1, "net_spin_μB": 0, "structure_in_r²SCAN": {"point_group_within_0.1_Å": "-6", "in_words": "One Au lies between the sites, with 3 Si at 2.61 Å, 3 N at 2.65 Å, 6 N at 2.92 Å and 6 Si at 3.10 Å.", "nearest_atoms_Å": ["Au 0.00 0.00 0.00", "Si -2.36 1.12 0.00", "Si 2.15 1.48 0.00", "Si 0.21 -2.60 0.00", "N 2.64 -0.23 0.00", "N -1.12 2.40 0.00", "N -1.52 -2.17 0.00", "N -2.51 0.18 -1.48", "N 1.41 2.09 -1.48", "N 1.10 -2.27 -1.48", "N -2.51 0.18 1.48", "N 1.41 2.09 1.48", "N 1.10 -2.27 1.48", "Si 2.47 -1.18 -1.45", "Si -0.21 2.73 -1.45", "Si -2.25 -1.55 -1.45", "Si 2.47 -1.18 1.46", "Si -0.21 2.73 1.46", "Si -2.25 -1.55 1.46"]}, "Bader_charges_and_volumes_in_r²SCAN": "Au -0.75 e and 23.6 Å³; the perfect host's N -2.41 e and 15.9 Å³; the perfect host's Si +3.22 e and 3.1 Å³", "elastic_dipole_eV": {"r²SCAN": [9.3, 9.3, 7.4, 0.0, 0.0, 0.0], "HSE06": [8.8, 8.8, 7.0, 0.0, 0.0, 0.0], "PBEsol": [6.9, 6.9, 6.9, 0.0, 0.0, 0.0]}, "relaxation_volume_Å3": {"r²SCAN": 5.5, "HSE06": 5.1, "PBEsol": 4.6}, "relaxation_volume_with_the_Fermi_level_at_the_conduction_band_Å3": {"r²SCAN": 3.2, "HSE06": 2.9, "PBEsol": 2.5}}, "saddle": {"charge": -1, "net_spin_μB": 0, "structure_in_r²SCAN": {"point_group_within_0.1_Å": "-3", "in_words": "One Au lies between the sites, with 6 N at 2.74 Å, 6 Si at 2.77 Å and 6 N at 3.25 Å.", "nearest_atoms_Å": ["Au 0.00 0.00 0.00", "N -1.14 2.38 -0.75", "N -1.49 -2.17 -0.75", "N 2.63 -0.20 -0.75", "N 1.49 2.17 0.75", "N 1.14 -2.38 0.75", "N -2.63 0.20 0.75", "Si 2.21 1.51 -0.71", "Si 0.21 -2.67 -0.71", "Si -2.41 1.16 -0.71", "Si -0.21 2.67 0.71", "Si -2.21 -1.51 0.71", "Si 2.42 -1.16 0.71", "N 1.37 1.99 -2.17", "N 1.04 -2.18 -2.17", "N -2.41 0.19 -2.17", "N -1.04 2.18 2.17", "N -1.37 -1.99 2.17", "N 2.41 -0.19 2.17"]}, "Bader_charges_and_volumes_in_r²SCAN": "Au -0.72 e and 23.5 Å³", "elastic_dipole_eV": {"r²SCAN": [9.4, 9.4, 5.7, 0.0, 0.0, 0.0], "HSE06": [8.9, 8.9, 5.5, 0.0, 0.0, 0.0], "PBEsol": [6.9, 6.9, 5.4, 0.0, 0.0, 0.0]}, "relaxation_volume_Å3": {"r²SCAN": 5.2, "HSE06": 4.9, "PBEsol": 4.3}, "relaxation_volume_with_the_Fermi_level_at_the_conduction_band_Å3": {"r²SCAN": 2.9, "HSE06": 2.7, "PBEsol": 2.2}}, "hop": {"largest_moves_between_its_ends": "Au by (0.0, 0.0, -1.4) Å", "barrier_eV": {"r²SCAN": 0.22, "HSE06": 0.17, "PBEsol": 0.17}, "migration_dipole_eV": {"r²SCAN": [0.1, 0.1, -1.7, 0.0, 0.0, 0.0], "HSE06": [0.1, 0.1, -1.5, 0.0, 0.0, 0.0], "PBEsol": [0.0, 0.0, -1.5, 0.0, 0.0, 0.0]}, "migration_volume_Å3": {"r²SCAN": -0.3, "HSE06": -0.2, "PBEsol": -0.3}, "slopes_of_the_barrier": {"meV_per_%_of_biaxial_strain": {"(0 0 1)": {"r²SCAN": -9, "HSE06": -8, "PBEsol": -6}}, "meV_per_%_of_strain_under_uniaxial_stress": {"[1 0 0]": {"r²SCAN": -3, "HSE06": -2, "PBEsol": -2}}}, "classical_rates_with_an_assumed_prefactor_of_1e13_per_s": {"at_400_°C": "A method's barrier is under 3 kT, so such a rate doesn't apply.", "at_1000_°C": "A method's barrier is under 3 kT, so such a rate doesn't apply."}}, "agreement_of_the_methods": "Each of the defect's volumes and slopes has 3 methods. Of the 5 that aren't close to zero, they agree on every sign, and their range is a median 23% of the largest size.", "series_in_r²SCAN": {"hydrostatic_pressure": {"volume_change_%": [-1.5, 0.0, 1.5], "pressure_GPa": [3.93, 0.0, -3.69], "lowest_form": {"mean_distance_from_Au_to_its_3_nearest_Si_Å": [2.599, 2.61, 2.62]}, "saddle": {"mean_distance_from_Au_to_its_6_nearest_N_Å": [2.731, 2.739, 2.747]}, "barrier_eV": [0.212, 0.219, 0.225]}, "biaxial_strain_on_(0 0 1)": {"strain_%": [-2.0, -1.0, 0.0, 1.0, 2.0], "stress_GPa": [-12.22, -6.0, 0.0, 5.76, 11.26], "volume_change_per_unit_strain": 1.6, "lowest_form": {"mean_distance_from_Au_to_its_3_nearest_Si_Å": [2.558, 2.584, 2.61, 2.636, 2.663]}, "saddle": {"mean_distance_from_Au_to_its_6_nearest_N_Å": [2.707, 2.723, 2.739, 2.755, 2.772]}, "barrier_eV": [0.232, 0.227, 0.219, 0.209, 0.198]}, "uniaxial_stress_along_[1 0 0]": {"strain_%": [-1.0, 0.0, 1.0], "stress_GPa": [-3.38, 0.0, 3.43], "volume_change_per_unit_strain": 0.46, "lowest_form": {"mean_distance_from_Au_to_its_3_nearest_Si_Å": [2.602, 2.61, 2.618]}, "saddle": {"mean_distance_from_Au_to_its_6_nearest_N_Å": [2.734, 2.739, 2.744]}, "barrier_eV": [0.227, 0.219, 0.223]}}, "run_times": ["r²SCAN relaxation and search for lower states of the perfect supercell, in the DFT code (168 atoms): 95 s on 8 vCPUs (AMD EPYC).", "r²SCAN relaxation and search for lower states, in the DFT code (169 atoms): 209 s on 8 vCPUs (Intel Xeon).", "r²SCAN relaxations and searches for lower states under strain of the perfect supercell, in the DFT code, 3 runs (168 atoms): 158 to 314 s each on 8 vCPUs (AMD EPYC).", "r²SCAN relaxations and searches for lower states under strain, in the DFT code (169 atoms): 1,218 s on 8 vCPUs (AMD EPYC).", "r²SCAN saddle search and search for lower states, in the DFT code (169 atoms): 981 s on 8 vCPUs (AMD EPYC).", "r²SCAN saddle searches and searches for lower states under strain, in the DFT code (169 atoms): 1,743 s on 8 vCPUs (AMD EPYC).", "HSE06 relaxation and search for lower states of the perfect supercell, in the DFT code (168 atoms): 25 s on one H200.", "HSE06 relaxation and search for lower states, in the DFT code (169 atoms): 22 s on one H200.", "HSE06 saddle search and search for lower states, in the DFT code (169 atoms): 22 s on one H200.", "PBEsol relaxation and search for lower states of the perfect supercell, in the DFT code (168 atoms): 61 s on 8 vCPUs (AMD EPYC).", "PBEsol relaxation and search for lower states, in the DFT code (169 atoms): 64 s on 8 vCPUs (AMD EPYC).", "PBEsol saddle search and search for lower states, in the DFT code (169 atoms): 134 s on 8 vCPUs (Intel Xeon)."]}